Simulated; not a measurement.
{"formula": "CaGa2Te4", "space_group": "I422", "property": "band gap", "method": {"name": "HSE06, without phonons or spin–orbit coupling, but for the values that name the coupling", "program": "dft", "known_error": "In our tests on 27 semiconductors to which it gave under 1 eV, HSE06 missed the measured gap by 0.2 eV on average."}, "notes": ["The change that spin–orbit coupling makes to the gap is from HSE06 made self-consistent with it.", "In our tests on 16 gaps under 4 eV, HSE06 with the coupling was 0.2 eV narrower than measured on average, and it can be 1 eV narrower in an ionic crystal.", "Coordinates of k are in the reciprocal axes of the conventional cell."], "values": {"band_gap_eV": 0.75, "gap_type": "indirect", "valence_top_at": "Γ", "conduction_bottom_at": "zone-boundary point k = (1, 0, 0)", "least_direct_gap_eV": 1.13, "least_direct_gap_at": "zone-boundary point k = (1, 0, 0)", "band_gap_with_spin_orbit_eV": 0.58, "least_direct_gap_with_spin_orbit_eV": 1.13}, "structure": {"cell": {"a": 8.061, "c": 6.657}, "sites": [["Ca", "2a", 0, 0, 0], ["Ga", "4c", 0, 0.5, 0], ["Te", "8j", 0.179, 0.679, 0.25]], "relaxed_in": "r²SCAN+rVV10", "starting_structure": "a calculated one from the Alexandria database"}, "ground_state": {"method": "r²SCAN+rVV10", "program": "dft", "energy_above_hull_meV_per_atom": 40, "band_gap_eV": 0.41, "band_gap_with_spin_orbit_eV": 0.25, "magnetic_order": "none"}, "notes_on_the_results": {"notes": ["The remaining notes are on the crystal's structure and ground state.", "Another structure of this formula, one built by analogy with a form of SrGa₂Te₄, in space group Cccm, lies 18 meV per atom below the crystal."]}, "run_times": {"this_property": ["HSE06 single point with band energies, 2 runs (7 atoms): 10 s (3×3×3 k-mesh, bands at 1 k-point) and 17 s (4×4×4 k-mesh, bands at 2 k-points) on 16 vCPUs (AMD EPYC).", "HSE06+SOC single point with band energies (7 atoms, 3×3×3 k-mesh, bands at 1 k-point): 45 s on 16 vCPUs (AMD EPYC).", "Together these used 19 vCPU-minutes."]}}